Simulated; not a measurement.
{"series": "A free film of a compound in the phase α (corundum, R-3c) with (01-12) faces, 8 layers of cations thick, at its crystal's own lattice, bare", "what_changes": "the compound", "about": "These values are gathered from the members' own records, and the series may have further members that aren't given here. A pair of members is compared in the methods that have both. The methods disagree on it if two put it in opposite orders, each by more than any stated margin, and it's otherwise too close to tell if one is within that margin. Signs are counted likewise. A percentage is null where the mean size is within the margin. Agreement between methods doesn't show that they're right.", "quantities": [{"quantity": "the mean surface energy of its two faces, in J/m²", "methods_and_checks": ["Single points, in VASP unless another code is named, on r²SCAN+rVV10 structures that the learned potential PET-MAD searched, at 0 K with static nuclei. One-shot HSE06 is HSE06's energy and levels on r²SCAN+rVV10's orbitals, without self-consistency. r²SCAN+rVV10's bare surface energies, as means over Wulff shapes, against 17 measured on oxides, nearly all by calorimetry on powders: 28% off on average (our mark is 25%), and 7 are too large in size; the changes between them are 79% off (mark 50%), and 37 of 49 go the right way. This missed our marks. The measurements disagree too: monoclinic ZrO2 has 3.45 J/m² by its heat of solution (Radha et al., 2009), and 1.93 by that of adsorbing water (Drazin and Castro, 2015). r²SCAN+rVV10's shifts of the outer atoms, against 18 from diffraction on TiO2, Al2O3, MgO and ZnO: 64% off on average (our mark is 40%), and 12 are too large in size; 16 of 18 have the right sign. This missed our marks. A search with twice the effort, from another seed, found a lower form, by over 0.02 J/m², in 0 of 40 bare films that keep their phase. The largest gain was 0.00 J/m², or 0% of their mean surface energy. The records give the forms so found, but a film with no such start may have missed as much."], "members": [{"member": "Al2O3", "r²SCAN+rVV10": 2.188, "r²SCAN": 1.954, "PBEsol": 1.834, "LDA": 2.034, "one-shot HSE06": 1.802}, {"member": "Ga2O3", "r²SCAN+rVV10": 1.782, "r²SCAN": 1.536, "PBEsol": 1.393, "LDA": 1.598, "one-shot HSE06": 1.393}], "agreement": {"margin": 0.02, "all methods": {"on_each_member's_sign": {"agree": 2, "disagree": 0}, "on_each_pair's_order": {"agree": 1, "disagree": 0}}, "r²SCAN against r²SCAN+rVV10": {"on_each_member's_sign": {"agree": 2, "disagree": 0}, "on_each_pair's_order": {"agree": 1, "disagree": 0}, "mean_difference": -0.24, "mean_absolute_difference_as_percent_of_the_mean_size": 12.1, "mean_absolute_difference_in_changes_between_members_as_percent_of_their_mean_size": 3.0}, "PBEsol against r²SCAN+rVV10": {"on_each_member's_sign": {"agree": 2, "disagree": 0}, "on_each_pair's_order": {"agree": 1, "disagree": 0}, "mean_difference": -0.372, "mean_absolute_difference_as_percent_of_the_mean_size": 18.7, "mean_absolute_difference_in_changes_between_members_as_percent_of_their_mean_size": 8.6}, "LDA against r²SCAN+rVV10": {"on_each_member's_sign": {"agree": 2, "disagree": 0}, "on_each_pair's_order": {"agree": 1, "disagree": 0}, "mean_difference": -0.169, "mean_absolute_difference_as_percent_of_the_mean_size": 8.5, "mean_absolute_difference_in_changes_between_members_as_percent_of_their_mean_size": 7.4}, "one-shot HSE06 against r²SCAN+rVV10": {"on_each_member's_sign": {"agree": 2, "disagree": 0}, "on_each_pair's_order": {"agree": 1, "disagree": 0}, "mean_difference": -0.388, "mean_absolute_difference_as_percent_of_the_mean_size": 19.5, "mean_absolute_difference_in_changes_between_members_as_percent_of_their_mean_size": 0.7}}}, {"quantity": "the film's energy over the compound's usual crystal, in meV per cation", "methods_and_checks": ["Single points, in VASP unless another code is named, on r²SCAN+rVV10 structures that the learned potential PET-MAD searched, at 0 K with static nuclei. One-shot HSE06 is HSE06's energy and levels on r²SCAN+rVV10's orbitals, without self-consistency. r²SCAN+rVV10's bare surface energies, as means over Wulff shapes, against 17 measured on oxides, nearly all by calorimetry on powders: 28% off on average (our mark is 25%), and 7 are too large in size; the changes between them are 79% off (mark 50%), and 37 of 49 go the right way. This missed our marks. The measurements disagree too: monoclinic ZrO2 has 3.45 J/m² by its heat of solution (Radha et al., 2009), and 1.93 by that of adsorbing water (Drazin and Castro, 2015). r²SCAN+rVV10's shifts of the outer atoms, against 18 from diffraction on TiO2, Al2O3, MgO and ZnO: 64% off on average (our mark is 40%), and 12 are too large in size; 16 of 18 have the right sign. This missed our marks. A search with twice the effort, from another seed, found a lower form, by over 0.02 J/m², in 0 of 40 bare films that keep their phase. The largest gain was 0.00 J/m², or 0% of their mean surface energy. The records give the forms so found, but a film with no such start may have missed as much."], "members": [{"member": "Al2O3", "r²SCAN+rVV10": 414.9, "r²SCAN": 370.5, "PBEsol": 347.9, "LDA": 385.7, "one-shot HSE06": 341.7}, {"member": "Ga2O3", "r²SCAN+rVV10": 368.2, "r²SCAN": 347.0, "PBEsol": 313.5, "LDA": 325.3, "one-shot HSE06": 361.4}], "agreement": {"margin": 3.0, "all methods": {"on_each_member's_sign": {"agree": 2, "disagree": 0}, "on_each_pair's_order": {"agree": 0, "disagree": 1}}, "r²SCAN against r²SCAN+rVV10": {"on_each_member's_sign": {"agree": 2, "disagree": 0}, "on_each_pair's_order": {"agree": 1, "disagree": 0}, "mean_difference": -32.8, "mean_absolute_difference_as_percent_of_the_mean_size": 8.4, "mean_absolute_difference_in_changes_between_members_as_percent_of_their_mean_size": 49.7}, "PBEsol against r²SCAN+rVV10": {"on_each_member's_sign": {"agree": 2, "disagree": 0}, "on_each_pair's_order": {"agree": 1, "disagree": 0}, "mean_difference": -60.8, "mean_absolute_difference_as_percent_of_the_mean_size": 15.5, "mean_absolute_difference_in_changes_between_members_as_percent_of_their_mean_size": 26.3}, "LDA against r²SCAN+rVV10": {"on_each_member's_sign": {"agree": 2, "disagree": 0}, "on_each_pair's_order": {"agree": 1, "disagree": 0}, "mean_difference": -36.0, "mean_absolute_difference_as_percent_of_the_mean_size": 9.2, "mean_absolute_difference_in_changes_between_members_as_percent_of_their_mean_size": 29.3}, "one-shot HSE06 against r²SCAN+rVV10": {"on_each_member's_sign": {"agree": 2, "disagree": 0}, "on_each_pair's_order": {"agree": 0, "disagree": 1}, "mean_difference": -40.0, "mean_absolute_difference_as_percent_of_the_mean_size": 10.2, "mean_absolute_difference_in_changes_between_members_as_percent_of_their_mean_size": 142.2}}}, {"quantity": "the film's gap, in eV", "methods_and_checks": ["Single points, in VASP unless another code is named, on r²SCAN+rVV10 structures that the learned potential PET-MAD searched, at 0 K with static nuclei. One-shot HSE06 is HSE06's energy and levels on r²SCAN+rVV10's orbitals, without self-consistency. The crystals' ionisation energies in HSE06, one-shot or self-consistent, against 9 from photoemission on oxides and GaN: 7% off on average (our mark is 10%), and 3 are too large in size; the changes between them are 71% off (mark 50%), and 24 of 27 go the right way. This missed our marks. A search with twice the effort, from another seed, found a lower form, by over 0.02 J/m², in 0 of 40 bare films that keep their phase. The largest gain was 0.00 J/m², or 0% of their mean surface energy. The records give the forms so found, but a film with no such start may have missed as much. One-shot gaps are wider than self-consistent ones by 10% in TiO2, 32% in CeO2, and within 5% of them in our other compounds that had both."], "members": [{"member": "Al2O3", "r²SCAN+rVV10": 4.84, "one-shot HSE06": 5.85}, {"member": "Ga2O3", "r²SCAN+rVV10": 2.94, "one-shot HSE06": 4.06}], "agreement": {"margin": 0.05, "one-shot HSE06 against r²SCAN+rVV10": {"on_each_member's_sign": {"agree": 2, "disagree": 0}, "on_each_pair's_order": {"agree": 1, "disagree": 0}, "mean_difference": 1.06, "mean_absolute_difference_as_percent_of_the_mean_size": 27.4, "mean_absolute_difference_in_changes_between_members_as_percent_of_their_mean_size": 5.8}}}, {"quantity": "the crystal's ionisation energy through the film's faces, as their mean, in eV", "methods_and_checks": ["Single points, in VASP unless another code is named, on r²SCAN+rVV10 structures that the learned potential PET-MAD searched, at 0 K with static nuclei. One-shot HSE06 is HSE06's energy and levels on r²SCAN+rVV10's orbitals, without self-consistency. The crystals' ionisation energies in HSE06, one-shot or self-consistent, against 9 from photoemission on oxides and GaN: 7% off on average (our mark is 10%), and 3 are too large in size; the changes between them are 71% off (mark 50%), and 24 of 27 go the right way. This missed our marks. A search with twice the effort, from another seed, found a lower form, by over 0.02 J/m², in 0 of 40 bare films that keep their phase. The largest gain was 0.00 J/m², or 0% of their mean surface energy. The records give the forms so found, but a film with no such start may have missed as much. One-shot gaps are wider than self-consistent ones by 10% in TiO2, 32% in CeO2, and within 5% of them in our other compounds that had both."], "members": [{"member": "Al2O3", "r²SCAN+rVV10": 7.29, "one-shot HSE06": 8.1}, {"member": "Ga2O3", "r²SCAN+rVV10": 7.3, "one-shot HSE06": 8.07}], "agreement": {"margin": 0.05, "one-shot HSE06 against r²SCAN+rVV10": {"on_each_member's_sign": {"agree": 2, "disagree": 0}, "on_each_pair's_order": {"agree": 0, "disagree": 0, "too_close_to_tell": 1}, "mean_difference": 0.79, "mean_absolute_difference_as_percent_of_the_mean_size": 10.8, "mean_absolute_difference_in_changes_between_members_as_percent_of_their_mean_size": null}}}, {"quantity": "the mean surface stress, in N/m", "methods_and_checks": ["Single points, in VASP unless another code is named, on r²SCAN+rVV10 structures that the learned potential PET-MAD searched, at 0 K with static nuclei. One-shot HSE06 is HSE06's energy and levels on r²SCAN+rVV10's orbitals, without self-consistency. It hasn't been checked against measurements. A search with twice the effort, from another seed, found a lower form, by over 0.02 J/m², in 0 of 40 bare films that keep their phase. The largest gain was 0.00 J/m², or 0% of their mean surface energy. The records give the forms so found, but a film with no such start may have missed as much."], "members": [{"member": "Al2O3", "r²SCAN+rVV10": 0.8}, {"member": "Ga2O3", "r²SCAN+rVV10": 0.67}]}]}